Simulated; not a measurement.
{"formula": "Rb2YBiS4", "space_group": "P2/m", "property": "spin–orbit splittings at the band edges", "method": {"name": "r²SCAN with spin–orbit coupling", "program": "dft", "known_error": "In our tests on 11 semiconductors with no atom heavier than tellurium, r²SCAN's split-off energies were typically 5% under the measured ones (in Carrier and Wei, arXiv:cond-mat/0403409), while its gaps are usually too narrow, and its spin splittings have had only one test against measurement (Sakano et al., arXiv:1205.3005)."}, "notes": ["The bands, and so the gap, were made self-consistent with spin–orbit coupling, with no atom moved.", "The crystal has an inversion, which with time reversal keeps every level twofold, so no band's spins are split.", "Coordinates of k are in the reciprocal axes of the conventional cell.", "The remaining notes are on the crystal's structure and ground state.", "Without spin–orbit coupling, the gap in r²SCAN+rVV10 of a compound of Pb, Bi or Po can be far wider than the real one, as it is in PbTe and Bi₂Te₃.", "With spin–orbit coupling a gap in r²SCAN+rVV10 is usually too narrow, so it needn't be nearer the real one than the gap without."], "values": {"r²SCAN_gap_without_the_coupling_eV": 2.41, "r²SCAN_gap_with_the_coupling_eV": 1.89, "valence_top_at": "zone-boundary point k = (0, 0.5, 0.5)", "conduction_bottom_at": "zone-boundary point k = (0, 0, 0.5)", "valence_spin_splitting_meV": 0, "valence_spin_splitting_coefficient_α_eV_Å": 0, "conduction_spin_splitting_meV": 0, "conduction_spin_splitting_coefficient_α_eV_Å": 0}, "structure": {"cell": {"a": 7.122, "b": 4.084, "c": 7.961, "beta": 107.08}, "sites": [["Rb", "1a", 0, 0, 0], ["Rb", "1e", 0.5, 0.5, 0], ["Y", "1f", 0, 0.5, 0.5], ["Bi", "1g", 0.5, 0, 0.5], ["S", "2m", 0.2252, 0, 0.6958], ["S", "2n", 0.2592, 0.5, 0.3001]], "relaxed_in": "r²SCAN+rVV10", "starting_structure": "a calculated one from the Alexandria database"}, "ground_state": {"method": "r²SCAN+rVV10", "program": "dft", "energy_above_hull_meV_per_atom": 0, "magnetic_order": "none"}, "notes_on_the_results": {"notes": ["Without the coupling, neither edge is a threefold level that lies clear of the other bands, so no split-off energy is given."]}, "run_times": {"this_property": ["r²SCAN single point, 2 runs (8 atoms): 11 s (48 k-points) and 15 s (168 k-points) on 4 vCPUs (Intel Xeon).", "r²SCAN single point with band energies, 2 runs (8 atoms, 48 k-points): 14 s (bands at 26 k-points) and 20 s (bands at 98 k-points) on 4 vCPUs (Intel Xeon).", "r²SCAN+SOC single point with band energies (8 atoms, 48 k-points, with a search for the band edges over many further k-points): 9 s on 16 vCPUs (Intel Xeon).", "Together these used 6.4 vCPU-minutes."]}}